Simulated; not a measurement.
{"formula": "Ba2MgMoO6", "space_group": "Fm-3m", "property": "electronic permittivity and Born charges", "method": {"name": "HSE06 perturbation theory, with the ions held, on the structure from r²SCAN", "program": "dft", "known_error": "In our tests of HSE06 on 19 crystals without moments, the electronic permittivity was typically 2% from the measured one, and at worst 35% too low."}, "notes": ["The indices and the reflectance, at normal incidence, hold well below the gap and above the vibrations, and the polarisability is by Clausius and Mossotti's relation.", "Tensors have x along a and y in the plane of a and b, and a Born tensor is that of the atom at its site's listed position, with a row for each direction of the field.", "The structure's stability wasn't tested in HSE06.", "The remaining notes are on the crystal's structure and ground state.", "The gap in r²SCAN is typically 20 to 30% too narrow, by our tests."], "values": {"electronic_permittivity": 4.31, "refractive_index": 2.08, "principal_refractive_indices": [2.075, 2.075, 2.075], "birefringence": 0.0, "reflectance_below_the_gap": 0.122, "electronic_polarisability_Å3_per_formula_unit": 16.6, "electronic_permittivity_tensor": [[4.31, 0, 0], [0, 4.31, 0], [0, 0, 4.31]], "born_charges_e": [{"site": "Ba", "mean": 2.78}, {"site": "Mg", "mean": 3.0}, {"site": "Mo", "mean": 6.74}, {"site": "O", "mean": -2.55, "tensor": [[-3.84, 0, 0], [0, -1.91, 0], [0, 0, -1.91]]}]}, "structure": {"cell": {"a": 8.098}, "sites": [["Ba", "8c", 0.25, 0.25, 0.25], ["Mg", "4a", 0, 0, 0], ["Mo", "4b", 0.5, 0.5, 0.5], ["O", "24e", 0.2618, 0, 0]], "relaxed_in": "r²SCAN", "starting_structure": "a calculated one from the Materials Cloud three-dimensional crystals database, as copied in the data set Massive Atomic Diversity"}, "ground_state": {"method": "r²SCAN", "program": "dft", "energy_above_hull_meV_per_atom": 0, "magnetic_order": "none"}, "run_times": {"this_property": ["HSE06 single point (10 atoms, 3×3×3 k-mesh): 11 s on 16 vCPUs (AMD EPYC).", "HSE06 DFPT permittivity and Born charges with their ground state (10 atoms, 3×3×3 k-mesh, 4×4×4 k-mesh for the field's response in a reduced basis, 3×3×3 k-mesh for the exact exchange in that response): 6.3 min on 16 vCPUs (Intel Xeon).", "Together these used 1.7 vCPU-hours."]}}